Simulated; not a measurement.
{"material": "amorphous TiO₂", "defect": "interstitial Pt", "method": "These results are calculated by density functional theory, in the hybrid HSE06 unless a key names another functional. The film is modelled by 6 periodic cells, with no surface, which were chosen from 8 for a low energy and a wide gap. First the learned potential PET-MAD-S 1.6 quenched them from the melt at about 50 K/ps, with springs to keep hot anions from pairing. r²SCAN then aged each by keeping whichever of over 100 local disturbances lowered it, and r²SCAN+rVV10 relaxed it to zero stress. Plain r²SCAN then relaxed its atoms once more. Each site is a random hollow of a cell. The film only relaxes about the defect, and isn't melted or annealed with it, so an impurity that was there during growth may be bonded otherwise. The search can move the defect by a bond or more, and to another place at each charge. Our plane-wave PAW DFT code relaxed each charge at fixed volume and spin, first in r²SCAN (500 eV) from distorted starts and from the neighbouring charges' structures, and then in HSE06 (450 eV) from the best of those, at Γ. Spin–orbit coupling and zero-point motion are left out. Charged cells have Kumagai and Oba's correction, and vertical levels that of Gake et al., both in our own code, with the film's dielectric constants from perturbation theory in r²SCAN, at Γ in one to three of its cells.", "known_error": "In our tests, mostly on vacancies, H and main-group guests in oxides and nitrides, a site's thermodynamic level in HSE06 moved by 0.05 eV in VASP at the same structures (root mean square), by 0.2 in a cell four times as large, and by 0.2 with 60% more starts, which moved a mean of six sites by 0.1. Most hardly moved, and a few by 1 eV or more. Those starts moved HSE06's vertical levels by 0.4 eV, and formation energies in both HSE06 and r²SCAN by 0.2, apart from two sites in Si₃N₄. Where we compared them, HSE06's gaps of such cells lay from about 1.5 eV under measured ones (SiO₂ and AlN) to about 1 over (Nb₂O₅), so whether a level near an edge is in a real film's gap isn't settled.", "check_against_measurements": "In HSE06, eleven vertical levels in amorphous oxides were 0.9 eV from measured absorption, photoemission and detrapping energies (root mean square), which misses our bar of 0.6, though an absorption also has the attraction that these leave out. The error in a change was 1.2 eV, against 2.1 for predicting none. HSE06's thermodynamic levels in two silicate glasses failed against redox potentials in melts: under 80% of pairs were in order, and changes were worse than predicting none. A melt compensates each charge and these cells don't, and the errors follow the defect's charge, by about 1 eV for each unit.", "definitions": "A level is the Fermi level at which two relaxed charges are equal in energy, whatever barrier lies between them. A vertical level keeps the atoms of its first charge, and has no attraction between electron and hole. Each method's edges are its own highest filled and lowest empty levels of the same cell with nothing added. They can be tail states, and they and the film's own traps can lie on the miscoordinated atoms that a fast quench leaves. U is the level at which a charge gains an electron less that at which it loses one. It is given only at sites where every carrier is on or beside the defect, and the spin on the Pt changes in both steps with no bond between anions made or broken, so its mean needn't be the difference of the mean levels. A carrier counts as spread if under about half of it lies in a sphere of 15 atoms' volume. So small a cell can't hold a shallow, hydrogen-like state. A state with no unpaired electron is spin-restricted. Each method has its own state of each charge, which is the lowest that it found, except that one with a spread carrier has to be 0.7 eV lower to count, and one with a carrier trapped elsewhere 0.5 eV. Charges that weren't tried can be lower, as the film itself can trap further carriers. A bond is any contact within 0.45 Å of the covalent radii's sum that no third atom bridges at over 80°. Formation energies have the Fermi level at the method's own valence edge, and exchange atoms with fcc Pt. They leave out what the glass itself gained, where undoing the defect shows a gain. If the Pt held all the change, its formal valence would be the charge. An atom's spin or share is that in its Voronoi cell.", "charges_tried": ["+4", "+3", "+2", "+1", "0", "−1"], "site": "5 of 6", "place_angstrom": [3.24, 10.23, 0.66], "the_host_cells_atoms_by_number_of_bonds_in_r2scan": {"O": {"2": 16, "3": 49, "4": 7}, "Ti": {"5": 12, "6": 21, "7": 3}}, "structure_before_relaxing_made_from_the_r2scan_host": {"lattice_angstrom": [[10.598, 0.088, -0.123], [0.089, 10.547, -0.091], [-0.128, -0.089, 11.126]], "positions_angstrom": {"O1": [3.13, 9.48, 5.54], "O2": [3.75, 8.34, 9.42], "O3": [0.63, 1.91, 8.08], "O4": [7.34, 2.26, 3.4], "O5": [7.53, 2.37, 9.15], "O6": [6.27, 10.16, 5.37], "O7": [8.81, 9.53, 0.02], "O8": [8.12, 7.13, 4.63], "O9": [8.92, 0.26, 5.01], "O10": [9.63, 1.46, 10.42], "O11": [5.44, 4.07, 9.72], "O12": [1.95, 5.38, 2.14], "O13": [6.67, 7.08, 6.96], "O14": [5.39, 8.2, 3.67], "O15": [3.64, 4.04, 0.66], "O16": [0.79, 0.66, 3.8], "O17": [9.02, 5.43, 6.49], "O18": [6.1, 1.52, 6.97], "O19": [10.34, 7.64, 5.94], "O20": [7.91, 5.31, 10.35], "O21": [2.17, 3.1, 3.22], "O22": [5.11, 6.12, 11.08], "O23": [2.23, 6.89, 5.01], "O24": [5.13, 3.42, 3.04], "O25": [3.52, 4.98, 4.67], "O26": [7.21, 5.79, 2.03], "O27": [8.35, 9.03, 6.47], "O28": [0.64, 10.0, 6.58], "O29": [6.01, 10.56, 2.42], "O30": [3.5, 0.93, 7.66], "O31": [9.66, 4.08, 8.82], "O32": [0.9, 4.98, 6.38], "O33": [2.56, 6.31, 10.87], "O34": [4.18, 6.16, 2.51], "O35": [1.37, 2.35, 0.89], "O36": [4.38, 1.67, 1.07], "O37": [5.25, 1.43, 9.38], "O38": [9.12, 7.21, 8.45], "O39": [0.69, 5.95, 9.11], "O40": [3.6, 5.98, 8.48], "O41": [7.16, 1.04, 0.64], "O42": [3.0, 0.09, 2.86], "O43": [9.89, 7.13, 0.0], "O44": [0.43, 8.78, 4.14], "O45": [6.05, 5.76, 4.3], "O46": [0.76, 10.27, 1.14], "O47": [2.78, 3.23, 9.5], "O48": [1.81, 7.35, 7.38], "O49": [5.58, 9.85, 10.35], "O50": [8.08, 4.43, 4.51], "O51": [7.53, 10.13, 8.44], "O52": [6.28, 7.63, 9.26], "O53": [3.29, 3.84, 7.0], "O54": [4.33, 6.8, 6.23], "O55": [10.52, 4.6, 0.42], "O56": [8.95, 1.49, 7.19], "O57": [2.75, 0.55, 10.2], "O58": [6.61, 8.27, 1.22], "O59": [4.0, 8.55, 0.94], "O60": [9.91, 2.73, 2.27], "O61": [2.97, 8.24, 3.13], "O62": [1.12, 8.0, 1.58], "O63": [0.93, 8.61, 9.83], "O64": [8.27, 8.79, 3.0], "O65": [1.73, 1.91, 5.9], "O66": [6.5, 4.29, 7.0], "O67": [9.08, 0.44, 2.24], "O68": [4.9, 9.3, 7.54], "O69": [9.97, 2.68, 5.0], "O70": [6.81, 3.5, 1.24], "O71": [4.1, 1.34, 4.84], "O72": [-0.13, 4.94, 3.57], "Ti73": [7.53, 0.26, 6.55], "Ti74": [-0.62, 4.42, 5.19], "Ti75": [2.81, 5.58, 6.51], "Ti76": [0.62, 4.04, 2.14], "Ti77": [2.39, 1.54, 4.17], "Ti78": [2.83, 2.16, 11.14], "Ti79": [10.36, 1.41, 0.96], "Ti80": [6.63, 4.93, 0.08], "Ti81": [4.56, 0.14, 6.1], "Ti82": [7.0, 7.32, 3.13], "Ti83": [5.91, 1.85, 1.92], "Ti84": [4.88, 7.5, 7.9], "Ti85": [9.0, 1.65, 3.63], "Ti86": [9.2, 8.66, 4.8], "Ti87": [9.77, 5.48, 10.18], "Ti88": [9.52, 2.36, 8.8], "Ti89": [4.16, 10.36, 9.14], "Ti90": [2.43, 2.4, 7.66], "Ti91": [1.58, 8.54, 5.8], "Ti92": [3.72, 4.79, 10.17], "Ti93": [6.8, 0.66, 9.95], "Ti94": [6.84, 4.29, 3.14], "Ti95": [7.78, 9.87, 1.47], "Ti96": [1.46, 9.57, 2.8], "Ti97": [2.67, 6.98, 1.54], "Ti98": [10.57, 8.75, 0.02], "Ti99": [10.46, 6.39, 7.28], "Ti100": [7.19, 5.58, 5.88], "Ti101": [4.5, 9.42, 2.48], "Ti102": [0.01, 1.09, 6.36], "Ti103": [2.07, 7.3, 9.3], "Ti104": [7.72, 8.19, 8.07], "Ti105": [3.97, 6.92, 4.31], "Ti106": [6.11, 2.94, 8.19], "Ti107": [3.55, 4.41, 2.94], "Ti108": [5.35, 7.99, 10.91], "Pt109": [3.24, 10.23, 0.66]}}, "gap_in_hse06_ev": 4.22, "gap_in_r2scan_ev": 2.98, "levels": [{"charges": "+4/+3", "above_valence_edge_in_hse06_ev": 1.72, "below_conduction_edge_in_hse06_ev": 2.49, "above_valence_edge_in_r2scan_ev": 0.84}, {"charges": "+3/+2", "above_valence_edge_in_hse06_ev": 1.44, "below_conduction_edge_in_hse06_ev": 2.78, "above_valence_edge_in_r2scan_ev": 0.84}, {"charges": "+2/+1", "above_valence_edge_in_hse06_ev": 3.27, "below_conduction_edge_in_hse06_ev": 0.94, "above_valence_edge_in_r2scan_ev": 2.49}, {"charges": "+1/0", "above_valence_edge_in_hse06_ev": 2.82, "below_conduction_edge_in_hse06_ev": 1.4, "above_valence_edge_in_r2scan_ev": 2.01}, {"charges": "0/−1", "above_valence_edge_in_hse06_ev": 3.62, "below_conduction_edge_in_hse06_ev": 0.6, "above_valence_edge_in_r2scan_ev": 2.92, "notes_on_hse06": ["Here a carrier lies mainly on the film's atoms beyond the defect's first neighbours at charge −1, in a trap that the film has anyway or that the defect made."]}, {"charges": "+4/+2", "above_valence_edge_in_hse06_ev": 1.58, "below_conduction_edge_in_hse06_ev": 2.64, "above_valence_edge_in_r2scan_ev": 0.84}, {"charges": "+2/0", "above_valence_edge_in_hse06_ev": 3.05, "below_conduction_edge_in_hse06_ev": 1.17, "above_valence_edge_in_r2scan_ev": 2.25}], "vertical_levels": [{"from_charge": "+3", "to_charge": "+4", "above_valence_edge_in_hse06_ev": -0.26, "below_conduction_edge_in_hse06_ev": 4.48, "notes_on_hse06": ["Here it lies within the valence band."]}, {"from_charge": "+3", "to_charge": "+2", "above_valence_edge_in_hse06_ev": 2.35, "below_conduction_edge_in_hse06_ev": 1.87}, {"from_charge": "+2", "to_charge": "+3", "above_valence_edge_in_hse06_ev": 0.5, "below_conduction_edge_in_hse06_ev": 3.72}, {"from_charge": "+1", "to_charge": "+2", "above_valence_edge_in_hse06_ev": 1.93, "below_conduction_edge_in_hse06_ev": 2.28}, {"from_charge": "0", "to_charge": "+1", "above_valence_edge_in_hse06_ev": 1.24, "below_conduction_edge_in_hse06_ev": 2.98}], "u_by_charge_in_hse06_ev": {"+3": -0.29, "+2": 1.84, "+1": -0.45}, "states_in_hse06": [{"charge": "+4", "unpaired_electrons": 0, "carriers": "on or beside the defect", "lowest_of_the_charges_tried_at_fermi_levels": "below 1.58 eV", "formation_energy_in_r2scan_ev": -3.84, "correction_included_in_hse06_ev": 2.01, "bonds_of_the_added_Pt": "O at 1.95, O at 1.96, O at 1.96, O at 2.02, O at 2.05, O at 2.05 Å", "unpaired_electrons_tried_in_either_method": [0, 2, 4], "starts": {"HSE06": 1, "r²SCAN": 20}, "largest_force_ev_per_angstrom": 0.043, "relaxed_positions_of_atoms_that_moved_over_0.15_angstrom": {"O1": [3.12, 9.13, 5.44], "O2": [3.6, 8.27, 9.88], "O3": [0.79, 1.97, 7.96], "O4": [7.58, 2.4, 3.27], "O5": [7.76, 2.34, 9.22], "O6": [6.11, 10.16, 5.74], "O7": [8.5, 9.71, -0.28], "O9": [8.74, 0.25, 4.9], "O10": [9.82, 1.25, 10.35], "O11": [5.55, 4.27, 9.76], "O12": [2.16, 5.08, 2.12], "O13": [6.61, 7.23, 6.96], "O15": [3.82, 3.86, 0.52], "O16": [0.49, 0.78, 4.23], "O17": [8.93, 5.52, 6.68], "O18": [6.6, 1.93, 6.86], "O20": [7.9, 5.34, 10.56], "O21": [2.16, 2.87, 3.26], "O22": [4.9, 6.33, 11.38], "O23": [2.2, 6.73, 5.0], "O24": [5.23, 3.26, 3.32], "O25": [3.5, 4.84, 4.79], "O28": [0.69, 9.91, 6.47], "O29": [6.24, 10.61, 2.56], "O30": [3.86, 0.97, 7.53], "O31": [9.81, 3.99, 9.11], "O32": [0.76, 5.01, 6.46], "O33": [2.49, 5.78, 10.64], "O34": [4.4, 5.77, 2.62], "O35": [1.54, 2.05, 0.8], "O36": [4.36, 1.48, 1.43], "O37": [5.48, 1.54, 9.36], "O38": [9.15, 7.84, 8.66], "O39": [0.42, 6.12, 9.2], "O42": [2.5, -0.3, 2.89], "O43": [9.84, 7.26, 0.09], "O44": [0.44, 8.61, 3.97], "O46": [0.82, 9.92, 0.95], "O47": [2.97, 2.88, 9.48], "O49": [5.72, 9.93, 10.27], "O50": [8.01, 4.51, 4.64], "O51": [7.39, 10.25, 8.3], "O53": [3.15, 3.91, 7.11], "O55": [10.52, 4.64, 0.66], "O56": [9.19, 1.29, 7.25], "O57": [2.94, 0.33, 10.2], "O59": [4.17, 9.22, 1.07], "O60": [10.16, 2.54, 2.22], "O61": [2.94, 7.66, 2.88], "O62": [1.8, 7.74, 0.86], "O63": [1.02, 8.73, 9.69], "O65": [2.06, 1.65, 5.88], "O66": [6.4, 4.53, 7.14], "O67": [9.23, 0.34, 2.13], "O68": [4.62, 9.14, 7.69], "O69": [9.88, 2.74, 5.11], "O70": [6.59, 3.64, 1.3], "O71": [4.09, 0.63, 4.35], "Ti73": [7.6, 0.4, 6.48], "Ti74": [-0.74, 4.42, 5.3], "Ti76": [0.62, 4.0, 2.35], "Ti77": [2.21, 1.23, 4.08], "Ti78": [3.05, 2.05, 11.28], "Ti79": [10.53, 1.2, 0.9], "Ti80": [6.51, 5.11, 0.23], "Ti81": [4.31, -0.17, 6.06], "Ti83": [6.02, 1.92, 2.03], "Ti84": [4.94, 7.33, 7.86], "Ti85": [9.17, 1.59, 3.59], "Ti87": [9.72, 5.36, 10.4], "Ti88": [9.73, 2.27, 8.81], "Ti89": [4.48, 10.51, 9.03], "Ti90": [2.55, 2.35, 7.59], "Ti91": [1.48, 8.36, 5.73], "Ti92": [3.73, 4.49, 9.95], "Ti93": [7.06, 0.72, 10.04], "Ti96": [1.5, 8.81, 2.52], "Ti97": [3.14, 6.38, 1.32], "Ti98": [9.95, 8.65, -0.83], "Ti101": [4.56, 9.83, 2.81], "Ti102": [0.17, 1.03, 6.25], "Ti103": [2.04, 7.05, 9.3], "Ti104": [7.61, 8.44, 8.02], "Ti106": [6.36, 2.99, 8.23], "Ti107": [3.6, 4.13, 3.2], "Ti108": [5.37, 8.14, 10.96], "Pt109": [2.48, 9.31, -0.08]}}, {"charge": "+3", "unpaired_electrons": 1, "carriers": "on or beside the defect", "formation_energy_in_r2scan_ev": -3.01, "correction_included_in_hse06_ev": 1.41, "bonds_of_the_added_Pt": "O at 1.93, O at 1.98, O at 1.99, O at 2.02 Å", "atoms_with_most_spin": [{"atom": "Pt109", "spin": 0.57}, {"atom": "O28", "spin": 0.25, "from_the_added_atom_angstrom": 1.9, "bonds": "Pt at 1.93, Ti at 1.98, Ti at 2.18 Å"}, {"atom": "O57", "spin": 0.12, "from_the_added_atom_angstrom": 2.0, "bonds": "Ti at 1.95, Pt at 1.98, Ti at 2.10 Å"}], "unpaired_electrons_tried_in_either_method": [1, 3], "starts": {"HSE06": 1, "r²SCAN": 14}, "largest_force_ev_per_angstrom": 0.03, "relaxed_positions_of_atoms_that_moved_over_0.15_angstrom": {"O3": [0.75, 1.72, 8.2], "O16": [0.79, 0.64, 3.99], "O28": [0.59, 9.97, 6.98], "O31": [9.79, 4.0, 8.85], "O43": [10.03, 7.14, -0.1], "O57": [2.55, 0.47, 10.06], "Ti102": [-0.03, 1.11, 6.19], "Ti103": [2.15, 7.14, 9.27], "Pt109": [1.31, 10.48, -2.35]}}, {"charge": "+2", "unpaired_electrons": 0, "carriers": "on or beside the defect", "lowest_of_the_charges_tried_at_fermi_levels": "above 1.58 eV and below 3.05 eV", "formation_energy_in_r2scan_ev": -2.17, "correction_included_in_hse06_ev": 0.85, "bonds_of_the_added_Pt": "O at 2.02, O at 2.03, O at 2.05, O at 2.07 Å", "unpaired_electrons_tried_in_either_method": [0, 2], "starts": {"HSE06": 1, "r²SCAN": 16}, "largest_force_ev_per_angstrom": 0.032, "relaxed_positions_of_atoms_that_moved_over_0.15_angstrom": {"O3": [0.74, 1.76, 8.17], "O28": [0.53, 9.96, 6.86], "O43": [10.05, 7.17, -0.12], "O57": [2.6, 0.49, 10.16], "O63": [1.08, 8.67, 9.72], "Ti103": [2.14, 7.16, 9.26], "Pt109": [1.37, 10.52, -2.39]}}, {"charge": "+1", "unpaired_electrons": 1, "carriers": "on or beside the defect", "formation_energy_in_r2scan_ev": 0.32, "correction_included_in_hse06_ev": 0.38, "bonds_of_the_added_Pt": "O at 2.03, O at 2.11, O at 2.29, O at 2.40 Å", "atoms_with_most_spin": [{"atom": "Pt109", "spin": 0.71}], "unpaired_electrons_tried_in_either_method": [1, 3], "starts": {"HSE06": 2, "r²SCAN": 18}, "largest_force_ev_per_angstrom": 0.025, "relaxed_positions_of_atoms_that_moved_over_0.15_angstrom": {"O3": [0.68, 1.79, 8.16], "Pt109": [1.19, 10.49, -2.26]}}, {"charge": "0", "unpaired_electrons": 0, "carriers": "on or beside the defect", "lowest_of_the_charges_tried_at_fermi_levels": "above 3.05 eV and below 3.62 eV", "formation_energy_in_r2scan_ev": 2.33, "bonds_of_the_added_Pt": "O at 1.95, O at 1.96, Ti at 2.52 Å", "other_minima": [{"uncorrected_energy_over_this_in_hse06_ev": 0.18, "unpaired_electrons": 0}], "unpaired_electrons_tried_in_either_method": [0, 2], "starts": {"HSE06": 2, "r²SCAN": 23}, "largest_force_ev_per_angstrom": 0.024, "relaxed_positions_of_atoms_that_moved_over_0.15_angstrom": {"O1": [3.14, 9.25, 5.41], "O2": [3.89, 8.19, 9.4], "O6": [6.26, 10.2, 5.53], "O18": [6.56, 1.84, 6.86], "O30": [3.66, 0.83, 7.43], "O37": [5.34, 1.48, 9.15], "O43": [9.8, 7.03, 0.06], "O47": [2.8, 3.46, 9.51], "O56": [9.13, 1.38, 7.27], "O57": [2.81, 1.08, 9.7], "O58": [6.5, 8.37, 1.27], "O63": [0.63, 8.45, 9.81], "O66": [6.48, 4.47, 7.05], "O71": [4.09, 1.19, 4.76], "Ti78": [2.87, 2.39, 11.17], "Ti81": [4.4, -0.11, 5.97], "Ti89": [4.16, 10.25, 8.97], "Ti90": [2.54, 2.28, 7.81], "Ti91": [1.48, 8.42, 5.79], "Ti98": [10.41, 8.62, 0.16], "Ti106": [6.28, 2.98, 8.17], "Pt109": [1.9, 10.13, -1.39]}}, {"charge": "−1", "unpaired_electrons": 1, "carriers": "some trapped elsewhere in the film", "lowest_of_the_charges_tried_at_fermi_levels": "above 3.62 eV", "formation_energy_in_r2scan_ev": 5.25, "correction_included_in_hse06_ev": -0.34, "bonds_of_the_added_Pt": "O at 1.95, O at 1.95, Ti at 2.51 Å", "atoms_with_most_spin": [{"atom": "Ti94", "spin": 0.81, "from_the_added_atom_angstrom": 8.2, "bonds": "O at 1.94, O at 1.99, O at 2.04, O at 2.10, O at 2.10, O at 2.14 Å"}], "other_minima": [{"uncorrected_energy_over_this_in_hse06_ev": 0.15, "unpaired_electrons": 1}], "unpaired_electrons_tried_in_either_method": [1], "starts": {"HSE06": 2, "r²SCAN": 22}, "largest_force_ev_per_angstrom": 0.039, "relaxed_positions_of_atoms_that_moved_over_0.15_angstrom": {"O1": [3.13, 9.27, 5.4], "O2": [3.88, 8.21, 9.39], "O6": [6.26, 10.23, 5.53], "O7": [8.74, 9.43, 0.14], "O10": [9.77, 1.38, 10.45], "O18": [6.58, 1.87, 6.86], "O24": [5.02, 3.32, 2.96], "O30": [3.67, 0.85, 7.42], "O36": [4.39, 1.65, 0.87], "O37": [5.33, 1.52, 9.15], "O43": [9.83, 7.01, 0.08], "O47": [2.81, 3.46, 9.5], "O49": [5.47, 9.92, 10.25], "O56": [9.14, 1.37, 7.27], "O57": [2.79, 1.09, 9.66], "O58": [6.46, 8.41, 1.28], "O63": [0.64, 8.45, 9.83], "O66": [6.44, 4.5, 7.08], "Ti78": [2.88, 2.39, 11.15], "Ti81": [4.4, -0.09, 5.96], "Ti87": [9.85, 5.36, 10.22], "Ti89": [4.15, 10.26, 8.96], "Ti90": [2.54, 2.29, 7.81], "Ti91": [1.49, 8.42, 5.77], "Ti92": [3.81, 4.9, 10.12], "Ti98": [10.42, 8.61, 0.18], "Ti106": [6.28, 3.01, 8.18], "Pt109": [1.89, 10.14, -1.41]}}]}